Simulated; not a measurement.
{"material": "Rh(111) on Ni₂Si(210) (Co₂Si structure)", "family": "metal films on ceramics with which they would react", "design": {"metal": "Rh(111)", "substrate": "Ni2Si(210)"}, "interface": "Rh(111) on Ni₂Si(210) (Co₂Si structure)", "metal_structure": "fcc", "model": "A clean film on a clean face, at 0 K. It is strained to a common cell with at least six of its atoms to a layer, and never to a smaller one or a multiple of that, even where the two lattices match, so it usually meets the face at many different sites. The work of adhesion is the work to part them, or twice the metal's surface energy if that is less. The contact angle follows from it by the Young–Dupré equation.", "method": "r²SCAN+rVV10 with PAW at 450 eV, in the DFT code. The learned potential PET-MAD searched for the face's reconstruction and the film's placing, and DFT relaxed the lowest that it found, with the ceramic's lower half held and the film's outer layers rigid. There is no dipole correction. Each material's crystal and surface energy, and an insulator's band edges, were calculated once beforehand, and aren't among this design's timed runs.", "check_against_measurements": {"summary": "This method failed its check. On 45 pairs that would react, changes in the work of adhesion were 1.3 J/m² from those of liquid drops, mostly read at second hand, where 0.45 was allowed and predicting none gives 0.94. Under half of the large changes had the right sign. The drops' works were divided by 0.78, for temperature. A real drop lies on the products of its reaction, while this film lies on the unreacted crystal. The angle was not scored, and the height and any barrier are unchecked.", "properties": {}}, "work_of_adhesion_J_per_m2": 4.37, "work_to_part_J_per_m2": 4.37, "work_to_part_before_sides_relax_J_per_m2": 4.66, "work_to_part_by_PET_MAD_J_per_m2": 3.66, "given_back_as_sides_relax_J_per_m2": {"film": 0.18, "ceramic": 0.1}, "contact_angle_degrees": 50, "metal_surface_energy_J_per_m2": 2.67, "ceramic_surface_energy_mean_of_both_faces_J_per_m2": 2.19, "first_layer_above_highest_ceramic_atom_angstrom": 1.76, "first_layer_to_nearest_ceramic_atom": {"Rh–Si": {"least_angstrom": 2.21, "mean_angstrom": 2.61, "film_atoms": 20, "film_atoms_near_the_least": 14, "near_means_within_angstrom": 0.35}, "Rh–Ni": {"least_angstrom": 2.4, "mean_angstrom": 2.57, "film_atoms": 20, "film_atoms_near_the_least": 18, "near_means_within_angstrom": 0.35}}, "in_the_top_angstrom_of_a_cell_of_the_bare_face": "4 Si and 8 Ni", "area_angstrom2": 124.1, "film_principal_strains": [0.0307, -0.0312], "angle_as_laid_between_film_shortest_in_plane_bond_and_face_shortest_repeat_degrees": 19.9, "k_mesh": [4, 2, 1], "crystals": ["Ni₂Si is indexed in Pnma, with a = 4.908 Å, b = 3.693 Å, c = 6.997 Å, as DFT relaxed it. It started from the Crystallography Open Database's entry 2310985, which PET-MAD relaxed first."], "structure_relaxed_by_PET_MAD": {"cell_angstrom": [[0.0, 6.997, 0.0], [-17.737, 0.0, 0.0], [0.0, 0.0, 28.373]], "elements": ["Si", "Si", "Si", "Si", "Ni", "Ni", "Ni", "Ni", "Ni", "Ni", "Ni", "Ni", "Ni", "Ni", "Ni", "Ni", "Ni", "Ni", "Ni", "Ni", "Si", "Si", "Si", "Si", "Si", "Si", "Si", "Si", "Ni", "Ni", "Ni", "Ni", "Ni", "Ni", "Ni", "Ni", "Ni", "Ni", "Ni", "Ni", "Ni", "Ni", "Ni", "Ni", "Si", "Si", "Si", "Si", "Si", "Si", "Si", "Si", "Ni", "Ni", "Ni", "Ni", "Ni", "Ni", "Ni", "Ni", "Ni", "Ni", "Ni", "Ni", "Ni", "Ni", "Ni", "Ni", "Si", "Si", "Si", "Si", "Si", "Si", "Si", "Si", "Ni", "Ni", "Ni", "Ni", "Ni", "Ni", "Ni", "Ni", "Ni", "Ni", "Ni", "Ni", "Ni", "Ni", "Ni", "Ni", "Si", "Si", "Si", "Si", "Si", "Si", "Si", "Si", "Ni", "Ni", "Ni", "Ni", "Ni", "Ni", "Ni", "Ni", "Ni", "Ni", "Ni", "Ni", "Ni", "Ni", "Ni", "Ni", "Si", "Si", "Si", "Si", "Rh", "Rh", "Rh", "Rh", "Rh", "Rh", "Rh", "Rh", "Rh", "Rh", "Rh", "Rh", "Rh", "Rh", "Rh", "Rh", "Rh", "Rh", "Rh", "Rh", "Rh", "Rh", "Rh", "Rh", "Rh", "Rh", "Rh", "Rh", "Rh", "Rh", "Rh", "Rh", "Rh", "Rh", "Rh", "Rh", "Rh", "Rh", "Rh", "Rh", "Rh", "Rh", "Rh", "Rh", "Rh", "Rh", "Rh", "Rh", "Rh", "Rh", "Rh", "Rh", "Rh", "Rh", "Rh", "Rh", "Rh", "Rh", "Rh", "Rh", "Rh", "Rh", "Rh", "Rh", "Rh", "Rh", "Rh", "Rh", "Rh", "Rh", "Rh", "Rh", "Rh", "Rh", "Rh", "Rh", "Rh", "Rh", "Rh", "Rh"], "positions_angstrom": [[-1.596, 4.337, 5.5], [-10.465, 4.337, 5.5], [-6.028, 6.163, 5.505], [-14.896, 6.163, 5.505], [-3.772, 5.594, 5.677], [-12.64, 5.594, 5.677], [-8.207, 4.902, 5.678], [-17.076, 4.902, 5.678], [-5.788, 3.937, 5.796], [-14.657, 3.937, 5.796], [-1.353, 6.564, 5.795], [-10.222, 6.564, 5.795], [-3.391, 3.1, 6.119], [-12.26, 3.1, 6.119], [-7.825, 0.4, 6.119], [-16.694, 0.4, 6.119], [-5.504, 1.392, 6.186], [-14.372, 1.392, 6.186], [-1.068, 2.112, 6.185], [-9.936, 2.112, 6.185], [-3.207, 0.841, 6.126], [-12.076, 0.841, 6.126], [-7.64, 2.659, 6.125], [-16.509, 2.659, 6.125], [-4.586, 4.32, 7.607], [-13.454, 4.32, 7.607], [-0.152, 6.175, 7.606], [-9.021, 6.175, 7.606], [-2.364, 4.958, 7.647], [-11.232, 4.958, 7.647], [-6.799, 5.538, 7.648], [-15.668, 5.538, 7.648], [-0.03, 3.887, 7.784], [-8.898, 3.887, 7.784], [-4.464, 6.609, 7.783], [-13.333, 6.609, 7.783], [-6.468, 3.054, 8.124], [-15.336, 3.054, 8.124], [-2.033, 0.445, 8.124], [-10.902, 0.445, 8.124], [-8.604, 1.446, 8.273], [-17.473, 1.446, 8.273], [-4.169, 2.053, 8.274], [-13.038, 2.053, 8.274], [-6.369, 0.784, 8.234], [-15.237, 0.784, 8.234], [-1.935, 2.716, 8.233], [-10.803, 2.716, 8.233], [-7.666, 4.295, 9.642], [-16.535, 4.295, 9.642], [-3.232, 6.2, 9.642], [-12.101, 6.2, 9.642], [-5.446, 4.945, 9.647], [-14.315, 4.945, 9.647], [-1.012, 5.55, 9.647], [-9.88, 5.55, 9.647], [-3.131, 3.918, 9.795], [-12.0, 3.918, 9.795], [-7.565, 6.577, 9.795], [-16.434, 6.577, 9.795], [-0.695, 3.079, 10.172], [-9.566, 3.089, 10.186], [-5.128, 0.413, 10.185], [-13.991, 0.421, 10.169], [-2.826, 1.474, 10.274], [-11.688, 1.473, 10.306], [-7.259, 2.035, 10.316], [-16.111, 2.019, 10.262], [-0.636, 0.782, 10.25], [-9.48, 0.797, 10.28], [-5.068, 2.72, 10.269], [-13.912, 2.708, 10.276], [-6.308, 6.19, 11.769], [-15.181, 6.203, 11.727], [-1.887, 4.257, 11.785], [-10.754, 4.321, 11.778], [-4.082, 5.507, 11.732], [-12.971, 5.557, 11.709], [-8.534, 4.962, 11.704], [-17.413, 4.948, 11.7], [-6.211, 3.925, 11.896], [-15.131, 3.921, 11.794], [-1.799, 6.524, 11.802], [-10.684, 6.604, 11.834], [-3.82, 3.092, 12.11], [-12.675, 3.14, 12.159], [-8.219, 0.391, 12.159], [-17.127, 0.354, 12.081], [-1.54, 1.996, 12.32], [-10.371, 2.078, 12.362], [-5.911, 1.449, 12.366], [-14.86, 1.446, 12.337], [-3.721, 0.786, 12.279], [-12.606, 0.838, 12.328], [-8.138, 2.716, 12.34], [-17.044, 2.654, 12.242], [-0.594, 6.094, 13.831], [-9.492, 6.186, 13.758], [-5.042, 4.292, 13.984], [-13.964, 4.389, 13.718], [-7.214, 5.442, 13.812], [-16.065, 5.702, 13.796], [-2.768, 4.642, 13.937], [-11.637, 5.038, 13.85], [-0.384, 3.86, 13.847], [-9.304, 3.925, 13.919], [-4.82, 6.525, 13.94], [-13.662, 6.608, 13.924], [-6.876, 2.933, 14.214], [-15.836, 3.151, 14.109], [-2.504, 0.222, 14.084], [-11.296, 0.587, 14.165], [-4.305, 2.123, 14.24], [-13.5, 2.174, 14.232], [-0.029, 1.3, 14.156], [-8.879, 1.413, 14.258], [-1.968, 2.4, 14.529], [-11.229, 2.803, 14.462], [-6.68, 0.624, 14.372], [-15.485, 0.886, 14.519], [-8.978, 6.325, 16.027], [-8.077, 10.9, 16.295], [-7.287, 8.464, 16.395], [-11.685, 6.558, 16.367], [-10.69, 11.229, 16.234], [-9.94, 8.73, 16.423], [-14.284, 6.918, 16.377], [-13.378, 4.504, 15.97], [-12.504, 9.038, 16.443], [-16.965, 7.24, 16.283], [-16.056, 4.8, 16.257], [-15.156, 9.388, 16.391], [-19.616, 7.698, 16.407], [-18.75, 5.241, 16.054], [-17.839, 9.787, 16.262], [-22.326, 8.006, 16.376], [-21.403, 5.64, 16.204], [-20.609, 10.204, 16.396], [-24.052, 5.969, 16.202], [-23.178, 10.513, 16.283], [-8.674, 7.787, 18.549], [-7.759, 5.373, 18.475], [-6.874, 9.937, 18.548], [-11.329, 8.123, 18.559], [-10.408, 5.711, 18.517], [-9.521, 10.272, 18.498], [-14.0, 8.476, 18.561], [-13.086, 6.018, 18.552], [-12.182, 10.606, 18.506], [-16.651, 8.833, 18.507], [-15.766, 6.365, 18.511], [-14.824, 10.962, 18.504], [-19.289, 9.221, 18.526], [-18.42, 6.732, 18.532], [-17.517, 11.299, 18.465], [-21.988, 9.537, 18.542], [-21.078, 7.096, 18.521], [-20.164, 4.681, 18.516], [-23.764, 7.448, 18.525], [-22.829, 5.012, 18.487], [-8.327, 9.308, 20.686], [-7.44, 6.86, 20.686], [-6.553, 4.411, 20.686], [-10.987, 9.658, 20.686], [-10.1, 7.209, 20.686], [-9.214, 4.76, 20.686], [-13.648, 10.008, 20.686], [-12.761, 7.559, 20.686], [-11.874, 5.11, 20.686], [-16.308, 10.358, 20.686], [-15.421, 7.909, 20.686], [-14.535, 5.46, 20.686], [-18.969, 10.708, 20.686], [-18.082, 8.259, 20.686], [-17.195, 5.81, 20.686], [-21.629, 11.058, 20.686], [-20.743, 8.609, 20.686], [-19.856, 6.16, 20.686], [-23.403, 8.958, 20.686], [-22.516, 6.51, 20.686], [-8.918, 6.276, 22.873], [-8.031, 10.824, 22.873], [-7.144, 8.375, 22.873], [-11.578, 6.626, 22.873], [-10.692, 11.174, 22.873], [-9.805, 8.725, 22.873], [-14.239, 6.976, 22.873], [-13.352, 4.527, 22.873], [-12.465, 9.075, 22.873], [-16.9, 7.326, 22.873], [-16.013, 4.877, 22.873], [-15.126, 9.425, 22.873], [-19.56, 7.676, 22.873], [-18.673, 5.227, 22.873], [-17.786, 9.775, 22.873], [-22.221, 8.026, 22.873], [-21.334, 5.577, 22.873], [-20.447, 10.125, 22.873], [-23.994, 5.927, 22.873], [-23.108, 10.474, 22.873]]}, "structure_relaxed_by_DFT": {"cell_angstrom": [[0.0, 6.997, 0.0], [-17.737, 0.0, 0.0], [0.0, 0.0, 28.373]], "elements": ["Si", "Si", "Si", "Si", "Ni", "Ni", "Ni", "Ni", "Ni", "Ni", "Ni", "Ni", "Ni", "Ni", "Ni", "Ni", "Ni", "Ni", "Ni", "Ni", "Si", "Si", "Si", "Si", "Si", "Si", "Si", "Si", "Ni", "Ni", "Ni", "Ni", "Ni", "Ni", "Ni", "Ni", "Ni", "Ni", "Ni", "Ni", "Ni", "Ni", "Ni", "Ni", "Si", "Si", "Si", "Si", "Si", "Si", "Si", "Si", "Ni", "Ni", "Ni", "Ni", "Ni", "Ni", "Ni", "Ni", "Ni", "Ni", "Ni", "Ni", "Ni", "Ni", "Ni", "Ni", "Si", "Si", "Si", "Si", "Si", "Si", "Si", "Si", "Ni", "Ni", "Ni", "Ni", "Ni", "Ni", "Ni", "Ni", "Ni", "Ni", "Ni", "Ni", "Ni", "Ni", "Ni", "Ni", "Si", "Si", "Si", "Si", "Si", "Si", "Si", "Si", "Ni", "Ni", "Ni", "Ni", "Ni", "Ni", "Ni", "Ni", "Ni", "Ni", "Ni", "Ni", "Ni", "Ni", "Ni", "Ni", "Si", "Si", "Si", "Si", "Rh", "Rh", "Rh", "Rh", "Rh", "Rh", "Rh", "Rh", "Rh", "Rh", "Rh", "Rh", "Rh", "Rh", "Rh", "Rh", "Rh", "Rh", "Rh", "Rh", "Rh", "Rh", "Rh", "Rh", "Rh", "Rh", "Rh", "Rh", "Rh", "Rh", "Rh", "Rh", "Rh", "Rh", "Rh", "Rh", "Rh", "Rh", "Rh", "Rh", "Rh", "Rh", "Rh", "Rh", "Rh", "Rh", "Rh", "Rh", "Rh", "Rh", "Rh", "Rh", "Rh", "Rh", "Rh", "Rh", "Rh", "Rh", "Rh", "Rh", "Rh", "Rh", "Rh", "Rh", "Rh", "Rh", "Rh", "Rh", "Rh", "Rh", "Rh", "Rh", "Rh", "Rh", "Rh", "Rh", "Rh", "Rh", "Rh", "Rh"], "positions_angstrom": [[-1.596, 4.337, 5.5], [-10.465, 4.337, 5.5], [-6.028, 6.163, 5.505], [-14.896, 6.163, 5.505], [-3.772, 5.594, 5.677], [-12.64, 5.594, 5.677], [-8.207, 4.902, 5.678], [-17.076, 4.902, 5.678], [-5.788, 3.937, 5.796], [-14.657, 3.937, 5.796], [-1.353, 6.564, 5.795], [-10.222, 6.564, 5.795], [-3.391, 3.1, 6.119], [-12.26, 3.1, 6.119], [-7.825, 0.4, 6.119], [-16.694, 0.4, 6.119], [-5.504, 1.392, 6.186], [-14.372, 1.392, 6.186], [-1.068, 2.112, 6.185], [-9.936, 2.112, 6.185], [-3.207, 0.841, 6.126], [-12.076, 0.841, 6.126], [-7.64, 2.659, 6.125], [-16.509, 2.659, 6.125], [-4.586, 4.32, 7.607], [-13.454, 4.32, 7.607], [-0.152, 6.175, 7.606], [-9.021, 6.175, 7.606], [-2.364, 4.958, 7.647], [-11.232, 4.958, 7.647], [-6.799, 5.538, 7.648], [-15.668, 5.538, 7.648], [-0.03, 3.887, 7.784], [-8.898, 3.887, 7.784], [-4.464, 6.609, 7.783], [-13.333, 6.609, 7.783], [-6.468, 3.054, 8.124], [-15.336, 3.054, 8.124], [-2.033, 0.445, 8.124], [-10.902, 0.445, 8.124], [-8.604, 1.446, 8.273], [-17.473, 1.446, 8.273], [-4.169, 2.053, 8.274], [-13.038, 2.053, 8.274], [-6.369, 0.784, 8.234], [-15.237, 0.784, 8.234], [-1.935, 2.716, 8.233], [-10.803, 2.716, 8.233], [-7.666, 4.295, 9.642], [-16.535, 4.295, 9.642], [-3.232, 6.2, 9.642], [-12.101, 6.2, 9.642], [-5.446, 4.945, 9.647], [-14.315, 4.945, 9.647], [-1.012, 5.55, 9.647], [-9.88, 5.55, 9.647], [-3.131, 3.918, 9.795], [-12.0, 3.918, 9.795], [-7.565, 6.577, 9.795], [-16.434, 6.577, 9.795], [-0.69, 3.08, 10.158], [-9.562, 3.084, 10.166], [-5.126, 0.414, 10.17], [-13.987, 0.425, 10.152], [-2.813, 1.449, 10.267], [-11.67, 1.452, 10.294], [-7.244, 2.053, 10.308], [-16.097, 2.045, 10.254], [-0.607, 0.793, 10.264], [-9.447, 0.806, 10.313], [-5.038, 2.708, 10.29], [-13.878, 2.697, 10.302], [-6.313, 6.155, 11.722], [-15.192, 6.181, 11.678], [-1.892, 4.283, 11.753], [-10.761, 4.334, 11.734], [-4.064, 5.538, 11.724], [-12.962, 5.592, 11.702], [-8.521, 4.914, 11.693], [-17.395, 4.926, 11.692], [-6.188, 3.906, 11.894], [-15.1, 3.91, 11.8], [-1.772, 6.543, 11.798], [-10.659, 6.604, 11.838], [-3.802, 3.103, 12.11], [-12.658, 3.159, 12.155], [-8.198, 0.354, 12.158], [-17.112, 0.353, 12.081], [-1.506, 2.032, 12.289], [-10.356, 2.102, 12.34], [-5.897, 1.405, 12.345], [-14.834, 1.41, 12.315], [-3.682, 0.811, 12.295], [-12.559, 0.868, 12.334], [-8.106, 2.675, 12.346], [-16.994, 2.635, 12.263], [-0.576, 6.09, 13.824], [-9.486, 6.15, 13.783], [-5.031, 4.292, 13.989], [-13.956, 4.413, 13.735], [-7.202, 5.425, 13.774], [-16.036, 5.736, 13.767], [-2.753, 4.632, 13.915], [-11.626, 5.025, 13.818], [-0.381, 3.853, 13.819], [-9.295, 3.896, 13.89], [-4.818, 6.527, 13.922], [-13.63, 6.626, 13.902], [-6.871, 2.922, 14.197], [-15.83, 3.184, 14.116], [-2.507, 0.182, 14.08], [-11.268, 0.582, 14.154], [-4.314, 2.106, 14.21], [-13.494, 2.193, 14.202], [-0.031, 1.294, 14.15], [-8.868, 1.385, 14.226], [-1.981, 2.383, 14.487], [-11.228, 2.805, 14.444], [-6.686, 0.602, 14.356], [-15.484, 0.906, 14.491], [-8.945, 6.344, 16.052], [-8.075, 10.892, 16.249], [-7.265, 8.466, 16.358], [-11.67, 6.572, 16.323], [-10.678, 11.246, 16.204], [-9.933, 8.754, 16.359], [-14.285, 6.941, 16.32], [-13.366, 4.52, 15.994], [-12.497, 9.041, 16.388], [-16.957, 7.248, 16.26], [-16.056, 4.807, 16.212], [-15.143, 9.4, 16.35], [-19.597, 7.702, 16.352], [-18.75, 5.224, 16.016], [-17.828, 9.789, 16.229], [-22.313, 8.003, 16.325], [-21.393, 5.636, 16.181], [-20.607, 10.207, 16.338], [-24.045, 5.965, 16.177], [-23.174, 10.5, 16.239], [-8.664, 7.796, 18.496], [-7.756, 5.371, 18.434], [-6.859, 9.942, 18.494], [-11.317, 8.125, 18.502], [-10.405, 5.714, 18.47], [-9.513, 10.269, 18.451], [-13.988, 8.478, 18.51], [-13.077, 6.026, 18.493], [-12.18, 10.599, 18.465], [-16.643, 8.833, 18.462], [-15.747, 6.371, 18.466], [-14.819, 10.962, 18.459], [-19.285, 9.22, 18.479], [-18.416, 6.74, 18.478], [-17.504, 11.306, 18.42], [-21.968, 9.536, 18.486], [-21.064, 7.103, 18.471], [-20.155, 4.677, 18.461], [-23.746, 7.454, 18.48], [-22.819, 5.02, 18.447], [-8.316, 9.312, 20.629], [-7.43, 6.863, 20.629], [-6.543, 4.414, 20.629], [-10.977, 9.661, 20.629], [-10.09, 7.213, 20.629], [-9.203, 4.764, 20.629], [-13.637, 10.011, 20.629], [-12.751, 7.562, 20.629], [-11.864, 5.114, 20.629], [-16.298, 10.361, 20.629], [-15.411, 7.912, 20.629], [-14.524, 5.463, 20.629], [-18.959, 10.711, 20.629], [-18.072, 8.262, 20.629], [-17.185, 5.813, 20.629], [-21.619, 11.061, 20.629], [-20.732, 8.612, 20.629], [-19.845, 6.163, 20.629], [-23.393, 8.962, 20.629], [-22.506, 6.513, 20.629], [-8.908, 6.28, 22.816], [-8.021, 10.828, 22.816], [-7.134, 8.379, 22.816], [-11.568, 6.63, 22.816], [-10.681, 11.177, 22.816], [-9.794, 8.728, 22.816], [-14.229, 6.979, 22.816], [-13.342, 4.53, 22.816], [-12.455, 9.078, 22.816], [-16.889, 7.329, 22.816], [-16.002, 4.88, 22.816], [-15.116, 9.428, 22.816], [-19.55, 7.679, 22.816], [-18.663, 5.23, 22.816], [-17.776, 9.778, 22.816], [-22.21, 8.029, 22.816], [-21.324, 5.58, 22.816], [-20.437, 10.128, 22.816], [-23.984, 5.93, 22.816], [-23.097, 10.478, 22.816]]}, "notes_on_the_results": {"warnings": ["By PET-MAD's energies of known phases, these two would react, by 0.10 eV an atom. This is their contact before any new phase has grown."]}, "run_times": ["search of a film's placings with PET-MAD (200 atoms): 215 s on 16 vCPUs (AMD EPYC).", "r²SCAN+rVV10 relaxation of a slab (200 atoms): 451 s on 60 vCPUs (AMD EPYC).", "r²SCAN+rVV10 relaxation of a slab, 4 runs (80 to 120 atoms): 36 to 939 s each on 16 vCPUs (AMD EPYC, Intel Xeon)."]}